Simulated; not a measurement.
{"formula": "Co2NiGe2", "space_group": "Pmma", "property": "band gap", "method": {"name": "HSE06, without phonons or spin–orbit coupling", "program": "dft", "known_error": "In our tests HSE06 closed several narrow gaps, of up to 0.3 eV, and an optical one of 0.75 eV. A zero can also be false where the real crystal has a lower symmetry."}, "notes": ["The remaining notes are on the crystal's structure and ground state.", "r²SCAN puts the magnetic metals Cr, Fe and Co too low in energy beside many of their compounds, so one that has been made can seem unstable, most of all where that element is among its competing phases.", "r²SCAN can give a metal moments that are too large, or that the real one lacks, and can choose the wrong order."], "caution": "Some of these results are doubtful; see the notes after them.", "structure": {"cell": {"a": 4.927, "b": 3.773, "c": 6.598}, "sites": [["Co", "2a", 0, 0, 0], ["Co", "2e", 0.25, 0, 0.3374], ["Ni", "2d", 0, 0.5, 0.5], ["Ge", "2e", 0.25, 0, 0.6902], ["Ge", "2f", 0.25, 0.5, 0.1299]], "relaxed_in": "r²SCAN", "starting_structure": "a calculated one, made by putting other elements into a structure from the Materials Project or the Crystallography Open Database and relaxing it with the learned potential PET-OMat"}, "values": {"band_gap_eV": 0.0, "sizes_of_the_largest_moments_within_atomic_spheres_μB": {"Co": 1.3, "Ni": 0.41}}, "ground_state": {"method": "r²SCAN", "program": "dft", "energy_above_hull_meV_per_atom": 29, "band_gap_eV": 0.0, "magnetic_order": "ferromagnetic"}, "notes_on_the_results": {"notes": ["Neither spin has a gap at the Fermi level in HSE06.", "HSE06's result is from a start with a U on the d or f orbitals (but none in the result), which ends 15 meV per atom below the usual start, with no atom moved.", "The moments change markedly in HSE06: one on Co is 1.01 μB, against 0.18 μB in r²SCAN.", "In a metal a hybrid usually overstates the moments of d electrons, so the larger moment needn't be the right one.", "HSE06's run for the gap ends with other moments than the ground state's: the moment on one Ni goes from 0.07 to 0.41 μB and some moments are opposed to the others."]}, "run_times": {"this_property": ["HSE06 single point with band energies, 2 runs (10 atoms, 120 k-points, bands at 11 k-points, spin-polarised): 55 to 68 s each on 16 vCPUs (AMD EPYC).", "HSE06 single point (10 atoms, 120 k-points, spin-polarised): 43 s on 16 vCPUs (AMD EPYC).", "Together these used 44 vCPU-minutes."]}}